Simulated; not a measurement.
{"formula": "Sr4As2O", "space_group": "P2_1/m", "property": "electric field gradients and quadrupole couplings", "method": {"name": "r²SCAN+rVV10", "program": "dft", "known_error": "In our tests on 74 crystals, 83 quadrupole couplings of various elements lay typically 10% from the measured ones, and within 25% four times in five, though small ones can be far off."}, "notes": ["The gradients are for atoms at rest. Vzz is the tensor's principal value of largest size. A coupling is the size of eQVzz/h, for the isotope's tabulated quadrupole moment Q (Stone, IAEA, INDC(NDS)-0833, 2021). A site's number counts its element's sites in the structure's order."], "caution": "Some of these results are doubtful; see the notes after them.", "values": {"sites": {"Sr1": {"Vzz_1e21_V_per_m2": -15.5, "asymmetry": 0.04, "isotope": "87Sr", "quadrupole_coupling_size_MHz": 114, "highest_NQR_line_MHz": 19.0}, "Sr2": {"Vzz_1e21_V_per_m2": -14.7, "asymmetry": 0.29, "isotope": "87Sr", "quadrupole_coupling_size_MHz": 109, "highest_NQR_line_MHz": 18.0}, "Sr3": {"Vzz_1e21_V_per_m2": 2.28, "asymmetry": 0.45, "isotope": "87Sr", "quadrupole_coupling_size_MHz": 16.8, "highest_NQR_line_MHz": 2.75}, "As1": {"Vzz_1e21_V_per_m2": -6.41, "asymmetry": 0.96, "Vzz_axis": "at 57° to its shortest bond (to Sr)", "isotope": "75As", "quadrupole_coupling_size_MHz": 48.2, "highest_NQR_line_MHz": 27.6}, "As2": {"Vzz_1e21_V_per_m2": -9.45, "asymmetry": 0.16, "Vzz_axis": "along c", "isotope": "75As", "quadrupole_coupling_size_MHz": 71.1, "highest_NQR_line_MHz": 35.7}, "O": {"Vzz_1e21_V_per_m2": 0.88, "asymmetry": 0.8, "isotope": "17O", "quadrupole_coupling_size_MHz": 0.544, "highest_NQR_line_MHz": 0.149}}}, "structure": {"cell": {"a": 6.98, "b": 6.943, "c": 8.995, "beta": 109.18}, "sites": [["Sr", "2e", 0.0534, 0.25, 0.3577], ["Sr", "2e", 0.0821, 0.25, 0.9264], ["Sr", "4f", 0.4889, 0.0072, 0.2549], ["As", "2e", 0.7042, 0.25, 0.0459], ["As", "2e", 0.7705, 0.25, 0.5693], ["O", "2e", 0.2563, 0.25, 0.1972]], "relaxed_in": "r²SCAN+rVV10", "starting_structure": "a calculated one from the Alexandria database"}, "ground_state": {"method": "r²SCAN+rVV10", "program": "dft", "energy_above_hull_meV_per_atom": 124, "magnetic_order": "none"}, "notes_on_the_results": {"notes": ["By Löwdin's projections, As1's p orbital along the axis of Vzz holds 1.38 electrons, and the two across it 1.33 each on average; As2's p orbital along the axis of Vzz holds 1.42 electrons, and the two across it 1.34 each on average. These counts move charge from anions to cations, so they compare only between sites with like neighbours, and to about 0.03 electron. In our tests an imbalance of under 0.2 electron followed the gradient poorly.", "Where the asymmetry is near 1, Vzz's sign and axis say little.", "The remaining notes are on the crystal's structure and ground state.", "The crystal lies 124 meV per atom above another structure of this formula, one from the Materials Project in space group I4/mmm.", "At its size, the gap in r²SCAN+rVV10 is typically 20 to 40% too narrow, by our tests, and can be under half the real one."]}, "run_times": {"this_property": ["r²SCAN+rVV10 single point with electric field gradients (14 atoms, 96 k-points): 14 s on 16 vCPUs (Intel Xeon).", "r²SCAN+rVV10 single point (14 atoms, 96 k-points): 17 s on 16 vCPUs (AMD EPYC).", "Together these used 8.3 vCPU-minutes."]}}